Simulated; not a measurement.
{"formula": "Rb3Tl2I5", "space_group": "C2/m", "property": "refractive index and optical absorption", "method": {"name": "r²SCAN with spin–orbit coupling, by independent particles, with the shift that would give HSE06's gap without the coupling, and without excitons, local fields or phonons", "program": "dft", "known_error": "In our tests it missed 15 measured gaps of compounds of Tl, Pb or Bi by 0.4 eV on average, mostly too low, and eight refractive indices were 4% too high."}, "notes": ["Each transition is smeared by 0.1 eV, which limits how well an onset is placed.", "In our tests on five halides of Tl or Pb, HSE06's gap with the coupling was 0.4 to 1.0 eV narrower than the measured one.", "The remaining notes are on the crystal's structure and ground state.", "Without spin–orbit coupling, the gap in r²SCAN+rVV10 of a halide of Tl or Pb is typically about 10% too narrow.", "With spin–orbit coupling a gap in r²SCAN+rVV10 is usually too narrow, so it needn't be nearer the real one than the gap without."], "values": {"refractive_index_at_long_wavelengths": 1.97, "electronic_permittivity": 3.87, "refractive_index_at_589_nm": 2.07, "refractive_index_at_589_nm_by_polarisation": {"nearly perpendicular to the ab plane": 2.04, "at 5° from a": 2.07, "along b": 2.09}, "birefringence_at_long_wavelengths": 0.034, "birefringence_at_589_nm": 0.054, "abbe_number": 12, "onset_of_direct_absorption_at_1_per_μm_eV": 3.36, "onset_above_band_gap_eV": 0.02, "onset_of_direct_absorption_at_10_per_μm_eV": 3.74, "direct_absorption_at_589_nm_per_μm": 0, "efficiency_of_an_ideal_solar_cell_0.5_μm_thick_by_direct_absorption_percent": 1.9}, "structure": {"cell": {"a": 16.777, "b": 5.072, "c": 12.377, "beta": 119.38}, "sites": [["Rb", "2a", 0, 0, 0], ["Rb", "4i", 0.2038, 0, 0.7958], ["Tl", "4i", 0.4021, 0, 0.5961], ["I", "2c", 0, 0, 0.5], ["I", "4i", 0.1962, 0, 0.3111], ["I", "4i", 0.402, 0, 0.1075]], "relaxed_in": "r²SCAN+rVV10", "starting_structure": "a calculated one from the Alexandria database"}, "ground_state": {"method": "r²SCAN+rVV10", "program": "dft", "energy_above_hull_meV_per_atom": 13, "magnetic_order": "none"}, "notes_on_the_results": {"notes": ["Every transition is moved up by 0.35 eV, which without the coupling would make the least direct gap 3.83 eV, as in HSE06. The coupling narrows r²SCAN's least direct gap by 0.46 eV, to 3.02 eV, which the shift makes 3.36 eV. It narrows r²SCAN's band gap by 0.46 eV, and the same change turns the 3.81 eV in HSE06 into 3.35 eV.", "The polarisations' onsets lie close together: their spread, from where one reaches 1 per μm to where all do, is 0.05 eV.", "Up to 10 eV, the mean ε₂, smoothed by 0.1 eV, has peaks of 4.2 at 4.5 eV, 4.5 at 5.3 eV and 4.0 at 6.7 eV.", "Without the coupling, by the same functional and shift, absorption would reach 1 per μm at 3.83 eV, which is 0.02 eV above its band gap of 3.81 eV; the spread between polarisations would be 0.50 eV; the index at 589 nm would be 2.02; the Abbe number would be 15.8; a film's efficiency would be 0.2%."]}, "run_times": {"this_property": ["r²SCAN single point, 2 runs (10 atoms): 10 s (20 k-points) and 22 s (108 k-points) on 4 vCPUs (Intel Xeon).", "r²SCAN single point with band energies (10 atoms, 20 k-points, bands at 62 k-points): 12 s on 16 vCPUs (Intel Xeon).", "r²SCAN single point with band energies (10 atoms, 20 k-points, bands at 44 k-points): 44 s on 4 vCPUs (Intel Xeon).", "HSE06 single point with band energies (10 atoms, 16 k-points, bands at 5 k-points): 22 s on 16 vCPUs (Intel Xeon).", "r²SCAN+SOC single point with band energies (10 atoms, 20 k-points, with a search for the band edges over many further k-points): 21 s on 16 vCPUs (Intel Xeon).", "r²SCAN+SOC single point with independent-particle optics (10 atoms, 81 k-points, 648-point k-mesh for the optics, 290 bands): 6.9 min on 16 vCPUs (AMD EPYC).", "r²SCAN single point with independent-particle optics (10 atoms, 81 k-points, 648-point k-mesh for the optics, 145 bands): 34 s on 16 vCPUs (AMD EPYC).", "r²SCAN single point with independent-particle optics (10 atoms, 48 k-points, 12-point k-mesh for the optics, 145 bands, k·p interpolation between the k-points): 2.1 min on 4 vCPUs (Intel Xeon).", "Together these used 2.5 vCPU-hours."]}}